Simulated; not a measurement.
{"formula": "FeIn2S4", "space_group": "I-42m", "property": "lattice thermal conductivity", "of": {"temperature_K": 600}, "method": {"name": "the phonons' Boltzmann equation with three-phonon, four-phonon and isotope scattering but none by spins, and wave-like tunnelling between branches, on forces from r²SCAN+rVV10", "program": "The DFT code, phono3py 4.13 and FourPhonon 1.3, with our own scripts for the force constants", "known_error": "In our test of r²SCAN near 300 K on 44 crystals that are bonded in three dimensions, it lay typically 13% above single crystals' measured values and 50% above polycrystals', and one in ten was off by a factor of 2. None of those was a metal or a magnet, or held hydrogen."}, "notes": ["The crystal is taken as perfectly ordered, and any mixing of its elements on one kind of site, as in a solid solution, would usually lower the conductivity, and greatly if their masses differ widely.", "The conductivity is a mean over directions, for the perfect lattice as it is at 0 K, whether or not that survives to this temperature.", "The force constants were fitted to the forces in 72 randomly displaced supercells, with Born charges found by perturbation theory with PBEsol+U, on the crystal as relaxed in that, with a U of 3.5 eV on Fe.", "The strongest bonds set the cubic forces' share, which says little of a loosely held atom.", "The carriers' medians are weighted by the heat that each mode carries, and that of the free path needn't be the product of the other two. These medians follow whichever modes still carry the heat, so more scattering can raise them.", "Branches are counted from the lowest at each wavevector.", "The phonons' mesh has 1,694 wavevectors, and a listed mode's share of the heat is that of all its equivalent wavevectors together. The modes nearest Γ also stand for the longer waves that the mesh misses, so their shares, and those of the lowest frequencies, depend on the mesh. The four-phonon rates are sampled at random, so the lifetime and share of a mode that is scattered mostly that way can be far off.", "Tunnelling between branches is in the conductivity, and is left out of the shares of the heat and of the medians.", "The heat capacity and the diffusivity too are the vibrations' alone.", "Wavevectors q are in the reciprocal axes of the conventional cell.", "The remaining notes are on the crystal's structure and ground state.", "Without a U, the gap in r²SCAN+rVV10 of a compound with moments on an open d shell can be several times too narrow.", "r²SCAN+rVV10 can choose the wrong magnetic order, or give one to a crystal that really has none."], "caution": "The crystal's structure or ground state is in some doubt; see the notes after the results.", "structure": {"cell": {"a": 5.554, "c": 10.929}, "sites": [["Fe", "2a", 0, 0, 0], ["In", "4d", 0, 0.5, 0.25], ["S", "8i", 0.2505, 0.2505, 0.112]], "relaxed_in": "r²SCAN+rVV10", "starting_structure": "a calculated one from the Alexandria database"}, "values": {"conductivity_W_per_m_K": 3.5, "conductivity_by_axis_W_per_m_K": {"a": 3.6, "b": 3.6, "c": 3.3}, "isotopically_pure_conductivity_W_per_m_K": 3.5, "conductivity_in_100_nm_grains_W_per_m_K": 2.3, "conductivity_by_axis_within_one_100_nm_grain_W_per_m_K": {"a": 2.4, "b": 2.4, "c": 2.1}, "frequency_below_which_heat_is_carried_in_100_nm_grains_cm-1": {"50%": 46, "90%": 81}, "percent_of_heat_by_the_lowest_three_branches_in_100_nm_grains": 80, "lattice_thermal_diffusivity_mm2_per_s": 2.1, "isochoric_heat_capacity_MJ_per_m3_K": 1.68, "heat_carriers": {"median_free_path_nm": 42, "median_speed_km_per_s": 2.3, "median_lifetime_ps": 16, "percent_of_heat_capacity_that_carries_half_the_heat": 1.0}, "frequency_below_which_heat_is_carried_cm-1": {"50%": 39, "90%": 74}, "percent_of_heat_by_frequency_cm-1": {"0 to 20": 18, "20 to 30": 17, "30 to 40": 17, "40 to 50": 16, "50 to 60": 13, "60 to 70": 7, "70 to 80": 5, "80 to 90": 3, "over 90": 4}, "percent_of_heat_by_branch": {"1": 26, "2": 33, "3": 27, "4": 7, "5": 2, "6": 2, "7 to 21": 4}, "modes_that_carry_the_most_heat": [{"branch": 3, "at": "q = (1/11, 0, 1/7)", "equivalent_wavevectors": 8, "frequency_cm-1": 27, "speed_km_per_s": 3.8, "lifetime_ps": 39, "percent_of_heat": 3.2}, {"branch": 3, "at": "q = (1/11, 0, 0)", "equivalent_wavevectors": 4, "frequency_cm-1": 19, "speed_km_per_s": 3.5, "lifetime_ps": 70, "percent_of_heat": 2.9}, {"branch": 1, "at": "q = (1/11, 0, 0)", "equivalent_wavevectors": 4, "frequency_cm-1": 13, "speed_km_per_s": 2.5, "lifetime_ps": 110, "percent_of_heat": 2.4}, {"branch": 2, "at": "q = (1/11, 0, 0)", "equivalent_wavevectors": 4, "frequency_cm-1": 15, "speed_km_per_s": 2.6, "lifetime_ps": 91, "percent_of_heat": 2.2}, {"branch": 2, "at": "q = (1/11, 0, 1/7)", "equivalent_wavevectors": 8, "frequency_cm-1": 20, "speed_km_per_s": 2.8, "lifetime_ps": 44, "percent_of_heat": 1.9}, {"branch": 3, "at": "q = (1/11, 1/11, 1/7)", "equivalent_wavevectors": 8, "frequency_cm-1": 39, "speed_km_per_s": 4.1, "lifetime_ps": 23, "percent_of_heat": 1.9}, {"branch": 3, "at": "q = (0, 0, 1/7)", "equivalent_wavevectors": 2, "frequency_cm-1": 15, "speed_km_per_s": 3.5, "lifetime_ps": 120, "percent_of_heat": 1.9}, {"branch": 1, "at": "q = (1/11, 0, 1/7)", "equivalent_wavevectors": 8, "frequency_cm-1": 12, "speed_km_per_s": 1.8, "lifetime_ps": 110, "percent_of_heat": 1.9}], "heat_capacity_weighted_anharmonic_linewidth_percent_of_frequency": 3.0, "cubic_forces_at_classical_thermal_displacements_percent_of_harmonic": 27, "four_phonon_percent_of_heat_carrying_phonons_scattering": 20, "tunnelling_percent_of_conductivity": 4}, "ground_state": {"method": "r²SCAN+rVV10", "program": "dft", "energy_above_hull_meV_per_atom": 36, "magnetic_order": "antiferromagnetic"}, "notes_on_the_results": {"notes": ["The forces are those of the antiferromagnetic state that was calculated, at 0 K. Its spins then have less symmetry than the crystal, so the fit averages the force constants over their domains, and misses the harmonic forces by 0.9%. Heat that the spins carry is left out, and so is their scattering of phonons. That scattering would lower the lattice's part, above all where the spins are disordered. In our test at 300 K, MnF₂, MnO and MnTe, and NiO and Fe₂O₃ with a U, came out at 0.7 to 1.4 times their measured conductivities, but Cr₂O₃ at 3.4 times.", "The conductivity would be 26% higher without four-phonon scattering, and 1% lower in the relaxation-time approximation.", "Our own correction for the longest sound waves, which phono3py's mesh samples poorly, gives 10% of the conductivity.", "The grains' walls are taken to scatter every phonon. The conductivity in grains includes 0.13 W/(m K) of tunnelling, which was calculated again with the walls' scattering added to the modes' widths. The values by axis within one grain include tunnelling.", "Tunnelling isn't calculated again for the mean values without four-phonon scattering and with one isotope of each element, but is held at 0.13 W/(m K).", "By the fitted force constants, the lowest optical mode at Γ is 75 cm⁻¹, moving the atoms mostly along c, with 87% of its kinetic energy on In and 13% on S; and the lowest mode of the waves that double the cell, at q = (1/2, 1/2, 0), is 41 cm⁻¹, with 54% of its kinetic energy on In, 25% on S and 21% on Fe. A mode can be low because its atoms are heavy, so these shares needn't show which atom is held most loosely.", "A separate calculation of its harmonic spectrum, by frozen waves, found no imaginary mode at its own wavevectors.", "The remaining notes are on the crystal's structure and ground state.", "Another structure of this formula, one from the Materials Project in space group Fd-3m, lies 28 meV per atom below the crystal."]}, "run_times": {"this_property": ["Drawing of randomly displaced supercells: 1 s on 4 vCPUs (AMD EPYC).", "r²SCAN+rVV10 single point, 76 runs (spin-polarised): from 22 s (42 atoms, 3×3×3 k-mesh) to 11 min (70 atoms, 40 k-points) on 16 vCPUs, summing to 2.5 h.", "PBEsol+U single point, 4 runs (14 atoms, spin-polarised): from 11 s (25 k-points, light settings) to 28 s (30 k-points) on 4 vCPUs (Intel Xeon), summing to 83 s.", "PBEsol+U single point (14 atoms, 120 k-points, spin-polarised): 17 s on 16 vCPUs (Intel Xeon).", "PBEsol+U search for the lowest filling of the orbitals, 2 runs (14 atoms, 15 k-points, spin-polarised, light settings): 18 to 26 s each on 4 vCPUs (Intel Xeon).", "PBEsol+U relaxation (14 atoms, 30 k-points, spin-polarised, 5 steps): 7 s on 16 vCPUs (AMD EPYC).", "PBEsol+U single point with band energies, 2 runs (14 atoms, 120 k-points, spin-polarised): 22 s (bands at 78 k-points) and 22 s (bands at 21 k-points) on 16 vCPUs (Intel Xeon).", "PBEsol+U DFPT permittivity and Born charges with their ground state (14 atoms, 81 k-points, further k-points of its own for the field's response, spin-polarised): 3.7 min on 16 vCPUs (Intel Xeon).", "phono3py and FourPhonon, phonon Boltzmann transport with three-phonon scattering and randomly sampled four-phonon processes, after a fit of force constants to given forces (7 atoms, 1,694 three-phonon q-points): 3.5 min on 16 vCPUs (Intel Xeon).", "Together these used 42 vCPU-hours."]}}